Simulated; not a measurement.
{"formula": "BaSrMgSbAs", "space_group": "Cmc2_1", "property": "refractive index and optical absorption", "method": {"name": "r²SCAN+rVV10 by independent particles, moved to HSE06's gap, without excitons, local fields, phonons or spin–orbit coupling", "program": "dft", "known_error": "In our tests on 54 crystals with direct gaps over 1.2 eV, it missed the refractive index measured below the gap by 3% on average, while Abbe numbers were about a quarter too high, and absorption near the edge was often only half the measured."}, "notes": ["If p, d or f levels of Sb form a band edge, spin–orbit coupling mixes them, which can brighten a weak or forbidden transition, though not one that parity forbids, and can shrink the spread between polarisations.", "The onsets share the error of HSE06's gap. In our tests on 150 semiconductors to which it gave 1 to 4 eV, HSE06 missed the measured gap by 0.3 eV on average, and was up to about 1 eV too narrow in ionic ones.", "The remaining notes are on the crystal's structure and ground state.", "Without spin–orbit coupling, a narrow gap in r²SCAN+rVV10 of a compound of Sb, Te, Hg or Tl can be too wide as well as too narrow."], "caution": "Some of these results are doubtful; see the notes after them.", "values": {"refractive_index_at_long_wavelengths": 2.95, "electronic_permittivity": 8.69, "refractive_index_at_589_nm": 3.6, "refractive_index_at_589_nm_by_polarisation": {"along a": 3.3, "along b": 3.75, "along c": 3.76}, "birefringence_at_long_wavelengths": 0.047, "birefringence_at_589_nm": 0.46, "abbe_number": null, "onset_of_direct_absorption_at_1_per_μm_eV": 1.39, "onset_above_band_gap_eV": 0.14, "onset_of_direct_absorption_at_10_per_μm_eV": 2.05, "direct_absorption_at_589_nm_per_μm": 12, "efficiency_of_an_ideal_solar_cell_0.5_μm_thick_by_direct_absorption_percent": 28.3}, "structure": {"cell": {"a": 4.587, "b": 16.967, "c": 8.522}, "sites": [["Ba", "4a", 0, 0.0499, 0], ["Sr", "4a", 0, 0.2108, 0.3582], ["Mg", "4a", 0, 0.4008, 0.1473], ["Sb", "4a", 0, 0.4358, 0.8065], ["As", "4a", 0, 0.1755, 0.7173]], "relaxed_in": "r²SCAN+rVV10", "starting_structure": "a calculated one from the Open Quantum Materials Database"}, "ground_state": {"method": "r²SCAN+rVV10", "program": "dft", "energy_above_hull_meV_per_atom": 50, "magnetic_order": "none"}, "notes_on_the_results": {"notes": ["Every transition is moved up by 0.19 eV, which makes the least direct gap 1.25 eV, as in HSE06. That is also its band gap.", "The transition across r²SCAN+rVV10's least direct gap, at Γ, is weak: its Kane energy 2|p|²/m is 0.47 eV, as a mean over polarisations (1.4 along a, 0.00 along b and 0.00 along c). The first transition at that point whose mean Kane energy is 1 eV or more lies 0.29 eV higher.", "Some polarisation reaches 1 per μm at 1.35 eV, and at 1.61 eV all of them do, a spread of 0.26 eV. By axis, it is first reached at 1.35 eV along a, 1.54 eV along b and 1.61 eV along c.", "Up to 8 eV, the mean ε₂, smoothed, has a peak of 12 at 3.7 eV.", "Light of 589 nm lies above the direct gap, so the index there is the real part of a complex one, which we haven't tested and which can change fast with the wavelength. The mean index rises by 0.1533 from 656 to 486 nm, for an Abbe number of 17.0, which doesn't count, since the crystal absorbs at or near those wavelengths.", "Sunlight (AM1.5G) offers 37.7 mA/cm² above the band gap of 1.25 eV, of which a film 500 nm thick on a mirror, with no reflection at its front, absorbs 32.4. With only the radiative loss of a perfect absorber with that gap, a film's efficiency would be 28.3%.", "Spin–orbit coupling, which is left out, narrows the least direct gap by 0.08 eV, and may move the onsets by as much."]}, "run_times": {"this_property": ["HSE06 single point with band energies (10 atoms, 48 k-points, bands at 1 k-point): 51 s on 16 vCPUs (AMD EPYC).", "r²SCAN+rVV10 single point with independent-particle optics, 2 runs (10 atoms, 48 k-points): 43 s (1 k-point for the optics, 37 empty bands) and 8.3 min (78 empty bands) on 4 vCPUs (AMD EPYC).", "Together these used 50 vCPU-minutes."]}}